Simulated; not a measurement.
{"formula": "Cs2RbIrO6", "space_group": "Fm-3m", "property": "Mössbauer parameters", "of": {"nucleus": "193Ir"}, "method": {"name": "r²SCAN", "program": "dft", "known_error": "In our tests its isomer shifts missed 7 measured ones by 0.12 mm/s on average, of a range of 2.5, but none was in an alloy."}, "notes": ["The parameters are for atoms at rest. They are calculated with harder PAW data than usual. Velocities are for the γ ray of 73 keV.", "The isomer shift is against Ir metal, from the density at the nucleus by a straight line that is fitted to the measured shifts of 7 sites. So few sites make the known error itself unsure, and five of them are complex ions, which we calculated in salts of our own choice.", "The values leave out spin–orbit coupling."], "caution": "The crystal's structure or ground state is in some doubt; see the notes after the results.", "values": {"sites": {"Ir": {"isomer_shift_mm_per_s": 3.36, "quadrupole_splitting_mm_per_s": 0}}}, "structure": {"cell": {"a": 9.173}, "sites": [["Cs", "8c", 0.25, 0.25, 0.25], ["Rb", "4a", 0, 0, 0], ["Ir", "4b", 0.5, 0.5, 0.5], ["O", "24e", 0.2997, 0, 0]], "relaxed_in": "r²SCAN", "starting_structure": "a calculated one from the Open Quantum Materials Database"}, "ground_state": {"method": "r²SCAN", "program": "dft", "energy_above_hull_meV_per_atom": 66, "magnetic_order": "none"}, "notes_on_the_results": {"notes": ["By Löwdin's projections, Ir's d orbitals hold 6.23 electrons. These counts move charge from anions to cations, so they compare only between sites with like neighbours, and to about 0.03 electron.", "The remaining notes are on the crystal's structure and ground state.", "In our tests on compounds of Rh, Ir, Pd, Pt or Au with oxygen or a halogen, so narrow a gap in r²SCAN was typically 45 to 65% narrower than HSE06's, which may itself be too wide."]}, "run_times": {"this_property": ["r²SCAN single point with electric field gradients (10 atoms, 6×6×6 k-mesh, 800 eV cutoff): 19 s on 4 vCPUs (Intel Xeon).", "r²SCAN single point (10 atoms, 6×6×6 k-mesh): 8 s on 4 vCPUs (Intel Xeon).", "Together these used 1.8 vCPU-minutes."]}}